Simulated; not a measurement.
{"series": "Capture at the levels of O_C–Sc_Si in 4H-SiC", "what_changes": "the charge", "about": "These values are gathered from the members' own records, and the series may have further members that aren't given here. A pair of members is compared in the methods that have both. The methods disagree on it if two put it in opposite orders, each by more than any stated margin, and it's otherwise too close to tell if one is within that margin. Signs are counted likewise. A percentage is null where the mean size is within the margin. Agreement between methods doesn't show that they're right.", "quantities": [{"quantity": "the level above the valence band, in eV", "methods_and_checks": ["DFT, in supercells of 120 to 224 sites, with the screened hybrid HSE06, r²SCAN with 1/ε∞ of exact exchange (DD-r²SCAN), the middle-range hybrid HISS and plain r²SCAN. Each has its own band edges and its own curves, along the line between the two charges' minima. A small v is a vacancy. HSE06's levels passed their lab check, missing 55 measured ones, mostly in Si, Ge and GaN, by 0.13 eV on average (10% of the gap), while HISS's and r²SCAN's failed it. HSE06's differences within a host missed by 0.14 eV, nearly their own mean size, its only three in oxides were about 0.4 eV too shallow, and no gate oxide or silicon nitride was checked."], "members": [{"member": "(+1/0)", "note": "It lies on the hexagonal site of C and the quasi-cubic site of Si. Its own record has further notes.", "HSE06": 2.5, "DD-r²SCAN": 2.57, "HISS": 2.78, "r²SCAN": 2.07}, {"member": "(0/-1)", "note": "It lies on the hexagonal site of C and the quasi-cubic site of Si.", "HSE06": 2.61, "DD-r²SCAN": 2.81, "HISS": 2.97, "r²SCAN": 2.28}], "agreement": {"margin": 0.03, "all methods": {"on_each_member's_sign": {"agree": 2, "disagree": 0}, "on_each_pair's_order": {"disagree": 0}}, "DD-r²SCAN against HSE06": {"on_each_member's_sign": {"agree": 2, "disagree": 0}, "on_each_pair's_order": {"disagree": 0}, "mean_difference": 0.135, "mean_absolute_difference_as_percent_of_the_mean_size": 5.3, "mean_absolute_difference_in_changes_between_members_as_percent_of_their_mean_size": 118.2}, "HISS against HSE06": {"on_each_member's_sign": {"agree": 2, "disagree": 0}, "on_each_pair's_order": {"disagree": 0}, "mean_difference": 0.32, "mean_absolute_difference_as_percent_of_the_mean_size": 12.5, "mean_absolute_difference_in_changes_between_members_as_percent_of_their_mean_size": 72.7}, "r²SCAN against HSE06": {"on_each_member's_sign": {"agree": 2, "disagree": 0}, "on_each_pair's_order": {"disagree": 0}, "mean_difference": -0.38, "mean_absolute_difference_as_percent_of_the_mean_size": 14.9, "mean_absolute_difference_in_changes_between_members_as_percent_of_their_mean_size": 90.9}}}, {"quantity": "the mean of the two charges' relaxation energies, in eV", "methods_and_checks": ["DFT, in supercells of 120 to 224 sites, with the screened hybrid HSE06, r²SCAN with 1/ε∞ of exact exchange (DD-r²SCAN), the middle-range hybrid HISS and plain r²SCAN. Each has its own band edges and its own curves, along the line between the two charges' minima. A small v is a vacancy. These missed their lab check: 20 in HSE06, mostly in GaN, were too large by 0.17 eV on average (53% of their mean), as an offset and not a factor, though changes within a host were good to 28%."], "members": [{"member": "(+1/0)", "note": "It lies on the hexagonal site of C and the quasi-cubic site of Si. Its own record has further notes. HSE06's, DD-r²SCAN's, HISS's and r²SCAN's rest on an extended curve."}, {"member": "(0/-1)", "note": "It lies on the hexagonal site of C and the quasi-cubic site of Si.", "HSE06": 0.6, "DD-r²SCAN": 0.61, "HISS": 0.68, "r²SCAN": 0.54}]}, {"quantity": "the classical barrier to capturing an electron, in eV, where the level is in the gap and the curves give one under 2.5", "methods_and_checks": ["DFT, in supercells of 120 to 224 sites, with the screened hybrid HSE06, r²SCAN with 1/ε∞ of exact exchange (DD-r²SCAN), the middle-range hybrid HISS and plain r²SCAN. Each has its own band edges and its own curves, along the line between the two charges' minima. A small v is a vacancy. These missed their lab check: half of 16 in HSE06 were 0.12 to 2.3 eV where the measured activation energy is under 0.09, so a high one doesn't show that the real capture is slow."], "members": [{"member": "(+1/0)", "note": "It lies on the hexagonal site of C and the quasi-cubic site of Si. Its own record has further notes. HSE06's, DD-r²SCAN's, HISS's and r²SCAN's rest on an extended curve.", "HSE06": 0.03, "DD-r²SCAN": 0.01, "HISS": 0.03, "r²SCAN": 0.04}, {"member": "(0/-1)", "note": "It lies on the hexagonal site of C and the quasi-cubic site of Si.", "HSE06": 0.0, "DD-r²SCAN": 0.01, "HISS": 0.0, "r²SCAN": 0.02}], "agreement": {"margin": 0.03, "all methods": {"on_each_member's_sign": {"agree": 0, "disagree": 0, "too_close_to_tell": 2}, "on_each_pair's_order": {"agree": 0, "disagree": 0}}, "DD-r²SCAN against HSE06": {"on_each_member's_sign": {"agree": 0, "disagree": 0, "too_close_to_tell": 2}, "on_each_pair's_order": {"agree": 0, "disagree": 0}, "mean_difference": -0.005, "mean_absolute_difference_as_percent_of_the_mean_size": null, "mean_absolute_difference_in_changes_between_members_as_percent_of_their_mean_size": null}, "HISS against HSE06": {"on_each_member's_sign": {"agree": 0, "disagree": 0, "too_close_to_tell": 2}, "on_each_pair's_order": {"agree": 0, "disagree": 0}, "mean_difference": 0.0, "mean_absolute_difference_as_percent_of_the_mean_size": null, "mean_absolute_difference_in_changes_between_members_as_percent_of_their_mean_size": null}, "r²SCAN against HSE06": {"on_each_member's_sign": {"agree": 0, "disagree": 0, "too_close_to_tell": 2}, "on_each_pair's_order": {"agree": 0, "disagree": 0}, "mean_difference": 0.015, "mean_absolute_difference_as_percent_of_the_mean_size": null, "mean_absolute_difference_in_changes_between_members_as_percent_of_their_mean_size": null}}}, {"quantity": "the classical barrier to capturing a hole, in eV, where the level is in the gap and the curves give one under 2.5", "methods_and_checks": ["DFT, in supercells of 120 to 224 sites, with the screened hybrid HSE06, r²SCAN with 1/ε∞ of exact exchange (DD-r²SCAN), the middle-range hybrid HISS and plain r²SCAN. Each has its own band edges and its own curves, along the line between the two charges' minima. A small v is a vacancy. These missed their lab check: half of 16 in HSE06 were 0.12 to 2.3 eV where the measured activation energy is under 0.09, so a high one doesn't show that the real capture is slow."], "members": [{"member": "(+1/0)", "note": "It lies on the hexagonal site of C and the quasi-cubic site of Si. Its own record has further notes."}, {"member": "(0/-1)", "note": "It lies on the hexagonal site of C and the quasi-cubic site of Si. DD-r²SCAN's, HISS's and r²SCAN's rest on an extended curve."}]}]}